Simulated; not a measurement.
{"formula": "Ca2Al2O5", "space_group": "Ima2", "property": "band gap under pressure", "method": {"name": "r²SCAN, from cells of slightly less and more volume with the shape and atoms relaxed, at 0 K", "program": "dft", "known_error": "In our tests of r²SCAN on nine mostly stiff crystals without moments, the gap's dE/d ln V was on average 1.0 eV from the measured one and its dE/dP 7 meV per GPa, though a soft crystal's error per GPa can be many times that."}, "notes": ["The remaining notes are on the crystal's structure and ground state.", "The measured crystal that matches it was made under high pressure, and may be only metastable at normal pressure.", "The gap in r²SCAN is typically 20 to 30% too narrow, by our tests."], "values": {"gap_slope_with_pressure_meV_per_GPa": 28.6, "gap_slope_with_log_volume_eV": -4.44, "least_direct_gap_slope_with_log_volume_eV": -4.44, "hydrostatic_bulk_modulus_GPa": 155}, "structure": {"cell": {"a": 14.376, "b": 5.403, "c": 5.227}, "sites": [["Ca", "8c", 0.1073, 0.0245, 0], ["Al", "4a", 0, 0, 0.4937], ["Al", "4b", 0.25, 0.5745, 0.043], ["O", "4b", 0.25, 0.6364, 0.3795], ["O", "8c", 0.0103, 0.7477, 0.2448], ["O", "8c", 0.1412, 0.0561, 0.4794]], "relaxed_in": "r²SCAN", "starting_structure": "a measured one from the Crystallography Open Database"}, "ground_state": {"method": "r²SCAN", "program": "dft", "energy_above_hull_meV_per_atom": 0, "band_gap_eV": 4.34, "magnetic_order": "none"}, "notes_on_the_results": {"notes": ["With 2% less and more volume (steps of 0.02 in ln V), and the shape and atoms relaxed, the pressure changes by +3.23 and −2.97 GPa, which is a bulk modulus of 155 GPa. Each 1% of volume changes a by 0.30%, b by 0.33% and c by 0.37%.", "The r²SCAN gap changes by +89 meV when squeezed and by −88 meV when stretched, so dE/d ln V is −4.44 eV and dE/dP is 28.6 meV per GPa.", "The gap stays direct, so the least direct gap has nearly the same slope."]}, "run_times": {"this_property": ["r²SCAN relaxation in a fixed cell, 6 runs (18 atoms, 200 k-points): from 16 s (4 steps) to 31 s (5 steps) on 16 vCPUs (AMD EPYC), summing to 2.5 min.", "r²SCAN single point with band energies, 3 runs (18 atoms, 72 k-points, bands at 45 k-points): 24 s each on 4 vCPUs (AMD EPYC), summing to 72 s.", "Together these used 45 vCPU-minutes."]}}